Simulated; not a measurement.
{"formula": "Cs2CaThS4", "space_group": "P2/m", "property": "effective masses", "method": {"name": "r²SCAN+rVV10 without spin–orbit coupling or phonons, as the bare bands' conductivity masses, averaged over each edge's carriers at 300 K", "program": "The DFT code and BoltzTraP2 26.3.1", "known_error": "We have no test on the bands of thorium, whose masses depend strongly on the functional."}, "notes": ["A carrier's mass is the harmonic mean over directions.", "The distance to the next band is the least at one k-point, among the states within 0.1 eV of the edge.", "In reality an actinide's 5f bands are much changed by spin–orbit coupling and by correlation, which are left out, so the figures for any edge that is made of them are only a rough guide.", "Coordinates of k are in the reciprocal axes of the conventional cell.", "The remaining notes are on the crystal's structure and ground state.", "The gap in r²SCAN+rVV10 is typically 20 to 30% too narrow, by our tests."], "structure": {"cell": {"a": 7.199, "b": 4.229, "c": 8.391, "beta": 106.92}, "sites": [["Cs", "1a", 0, 0, 0], ["Cs", "1e", 0.5, 0.5, 0], ["Ca", "1f", 0, 0.5, 0.5], ["Th", "1g", 0.5, 0, 0.5], ["S", "2m", 0.2393, 0, 0.6848], ["S", "2n", 0.2784, 0.5, 0.313]], "relaxed_in": "r²SCAN+rVV10", "starting_structure": "a calculated one from the Alexandria database"}, "values": {"electron_mass_mₑ": 0.63, "electron_masses_by_direction_mₑ": {"along b": 0.43, "at 2° from [101]": 0.52, "at 7° from [10−1]": 1.9}, "electron_density_of_states_mass_mₑ": 0.74, "effective_density_of_conduction_states_at_300_K_per_cm3": 1.6e+19, "conduction_bottom_at": "Γ", "distance_to_the_next_conduction_band_eV": 1.05, "hole_mass_mₑ": 1.2, "hole_masses_by_direction_mₑ": {"at 8° from [101]": 0.82, "along b": 1.1, "along [10−1]": 2.1}, "hole_density_of_states_mass_mₑ": 1.2, "effective_density_of_valence_states_at_300_K_per_cm3": 3.2e+19, "valence_top_at": "zone-boundary point k = (0.5, 0, −0.5)", "distance_to_the_next_valence_band_eV": 0.13}, "ground_state": {"method": "r²SCAN+rVV10", "program": "dft", "energy_above_hull_meV_per_atom": 0, "magnetic_order": "none"}, "run_times": {"this_property": ["r²SCAN+rVV10 single point with band energies (8 atoms, 36 k-points, bands at 64 k-points): 17 s on 4 vCPUs (AMD EPYC).", "r²SCAN+rVV10 single point with band energies, 5 runs (8 atoms, 36 k-points): from 6 s (bands at 80 k-points) to 11 s (bands at 320 k-points) on 16 vCPUs (AMD EPYC), summing to 44 s.", "BoltzTraP2, band interpolation and Boltzmann transport (8 atoms, 5 bands, 656 irreducible k-points): 23 s on 4 vCPUs (Intel Xeon).", "Together these used 14 vCPU-minutes."]}}